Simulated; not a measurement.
{"formula": "CsGaBP2O8(OH)", "space_group": "P2_1/c", "property": "spin–orbit splittings at the band edges", "method": {"name": "r²SCAN with spin–orbit coupling", "program": "dft", "known_error": "In our tests on 11 semiconductors with no atom heavier than tellurium, r²SCAN's split-off energies were typically 5% under the measured ones (in Carrier and Wei, arXiv:cond-mat/0403409), while its gaps are usually too narrow, and its spin splittings have had only one test against measurement (Sakano et al., arXiv:1205.3005)."}, "notes": ["The bands, and so the gap, were made self-consistent with spin–orbit coupling, with no atom moved.", "The crystal has an inversion, which with time reversal keeps every level twofold, so no band's spins are split.", "Coordinates of k are in the reciprocal axes of the conventional cell.", "The remaining notes are on the crystal's structure and ground state.", "The gap in r²SCAN is typically 20 to 30% too narrow, by our tests."], "values": {"r²SCAN_gap_without_the_coupling_eV": 5.71, "r²SCAN_gap_with_the_coupling_eV": 5.71, "valence_top_at": "zone-boundary point k = (0.5, 0, 0)", "conduction_bottom_at": "Γ", "valence_spin_splitting_meV": 0, "valence_spin_splitting_coefficient_α_eV_Å": 0, "conduction_spin_splitting_meV": 0, "conduction_spin_splitting_coefficient_α_eV_Å": 0}, "structure": {"cell": {"a": 9.361, "b": 8.685, "c": 9.655, "beta": 103.95}, "sites": [["Cs", "4e", 0.1947, 0.1147, 0.0552], ["Ga", "4e", 0.2, 0.6552, 0.9308], ["H", "4e", 0.399, 0.0546, 0.506], ["B", "4e", 0.3414, 0.0386, 0.6998], ["P", "4e", 0.0716, 0.5703, 0.2029], ["P", "4e", 0.4148, 0.7291, 0.719], ["O", "4e", 0.0739, 0.5118, 0.8069], ["O", "4e", 0.077, 0.6604, 0.0689], ["O", "4e", 0.0966, 0.6703, 0.3367], ["O", "4e", 0.1973, 0.0549, 0.7306], ["O", "4e", 0.3136, 0.0322, 0.5416], ["O", "4e", 0.343, 0.6305, 0.8132], ["O", "4e", 0.3439, 0.714, 0.5611], ["O", "4e", 0.421, 0.1788, 0.7552], ["O", "4e", 0.4233, 0.5985, 0.2661]], "relaxed_in": "r²SCAN", "starting_structure": "a measured one from the Crystallography Open Database"}, "ground_state": {"method": "r²SCAN", "program": "dft", "energy_above_hull_meV_per_atom": 0, "magnetic_order": "none"}, "notes_on_the_results": {"notes": ["Without the coupling, neither edge is a threefold level that lies clear of the other bands, so no split-off energy is given."]}, "run_times": {"this_property": ["r²SCAN+SOC single point with band energies (60 atoms, 18 k-points, with a search for the band edges over many further k-points): 57 s on 16 vCPUs (AMD EPYC)."]}}